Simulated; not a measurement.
{"formula": "Ca2Ag3Zn4Al", "space_group": "P-4m2", "property": "relaxed structure and formation energy", "method": {"name": "r²SCAN", "program": "dft", "known_error": "On alloys and other crystals with few anions or none in our tests, it missed measured formation enthalpies by 0.05 eV per atom and volumes by 1.5% on average. Its competing phases and elements may have used any of our builds. Put on one zero, their energies agreed within 0.13 meV per atom in nine of ten, but about one magnetic run in fifty ended in another state."}, "notes": ["A learned potential took the relaxation's first steps, and DFT finished it. No distortion of lower symmetry was looked for, except any that an order of spins or orbitals brings, so the crystal may be unstable against one.", "The hull is built from a list of measured and predicted phases of these elements, in the same method. Most of those were relaxed by a learned potential and then loosely by DFT, which in a few left the potential's cell as it was.", "In our tests the cohesive energies of 22 transition metals missed by 0.4 eV per atom on average, and a compound carries its elements' errors in proportion.", "The states at the Fermi level are averaged over about 0.1 eV.", "A label such as Ag1 counts that element's sites, in the structure's order.", "The formation energy is relative to fcc Ca, fcc Ag, hcp Zn and fcc Al.", "Our list of phases has no other structure of this formula, so none was compared."], "values": {"formation_energy_eV_per_atom": -0.21, "energy_above_hull_meV_per_atom": 60, "cohesive_energy_eV_per_atom": 2.44, "band_gap_eV": 0.0, "states_at_fermi_level_per_eV_per_atom": 0.46, "unenhanced_sommerfeld_coefficient_mJ_per_K2_per_mol_of_atoms": 1.09, "density_g_per_cm3": 5.78, "volume_Å3_per_atom": 19.9, "magnetic_order": "none", "dimensions_of_bonding": 3, "is_polar": false, "nearest_neighbours_Å": {"Ag–Zn": 2.56, "Zn–Al": 2.62, "Ca–Zn": 3.17}, "neighbours": {"Ca": "8 Zn (4 at 3.17 and 4 at 3.62 Å), 6 Ag (4 at 3.22 and 2 at 3.51 Å) and 2 Al at 3.51 Å", "Ag1": "4 Zn at 2.62 Å, 4 Al at 2.93 Å and 4 Ca at 3.51 Å [distorted cuboctahedron]", "Ag2": "5 Zn (1 at 2.56 and 4 at 2.63 Å) and 4 Ca at 3.22 Å", "Zn1 and Zn2": "4 Ag at 2.63 Å, 4 Zn at 2.93 Å and 4 Ca at 3.62 Å", "Zn3": "3 Ag (1 at 2.56 and 2 at 2.62 Å), 2 Al at 2.62 Å and 4 Ca at 3.17 Å", "Al": "4 Zn at 2.62 Å, 4 Ag at 2.93 Å and 4 Ca at 3.51 Å [distorted cuboctahedron]"}, "lowest_mixture_of_other_formulas": [{"formula": "CaAgZn5", "space_group": "Pnma", "share_of_atoms": 0.462, "formation_energy_eV_per_atom": -0.245, "structure_is_by_analogy": true}, {"formula": "Ca2Ag3Zn", "space_group": "Cm", "share_of_atoms": 0.252, "formation_energy_eV_per_atom": -0.294, "structure_is_from": "OQMD"}, {"formula": "CaAg3Al2", "space_group": "Cmmm", "share_of_atoms": 0.216, "formation_energy_eV_per_atom": -0.275, "structure_is_by_analogy": true}, {"formula": "CaZn2Al2", "space_group": "I4/mmm", "share_of_atoms": 0.07, "formation_energy_eV_per_atom": -0.338, "structure_is_from": "the Materials Project"}], "energy_above_that_mixture_meV_per_atom": 60}, "structure": {"cell": {"a": 4.143, "c": 11.593}, "sites": [["Ca", "2g", 0, 0.5, 0.2442], ["Ag", "1a", 0, 0, 0], ["Ag", "2g", 0, 0.5, 0.6403], ["Zn", "1c", 0.5, 0.5, 0.5], ["Zn", "1d", 0, 0, 0.5], ["Zn", "2g", 0, 0.5, 0.8613], ["Al", "1b", 0.5, 0.5, 0]], "relaxed_in": "r²SCAN", "before_relaxation": {"source": "a calculated one from the Alexandria database", "space_group": "P-4m2", "cell": {"a": 4.12, "c": 12.076}, "sites": [["Ca", "2g", 0, 0.5, 0.2429], ["Ag", "1a", 0, 0, 0], ["Ag", "2g", 0, 0.5, 0.6444], ["Zn", "1c", 0.5, 0.5, 0.5], ["Zn", "1d", 0, 0, 0.5], ["Zn", "2g", 0, 0.5, 0.8593], ["Al", "1b", 0.5, 0.5, 0]]}}, "notes_on_the_results": {"notes": ["No lower state came from starting with parallel spins."]}, "run_times": {"relaxation_and_ground_state": ["The learned potential PET-MAD, first guess at the structure, which DFT may not use (10 atoms): 10 s on 4 vCPUs (AMD EPYC).", "r²SCAN single point, 5 runs (10 atoms): from 8 s (144 k-points, light settings) to 25 s (432 k-points) on 4 vCPUs (Intel Xeon), summing to 79 s.", "r²SCAN relaxation, 2 runs (10 atoms, 4 steps): 9 s (196 k-points) and 27 s (432 k-points) on 16 vCPUs.", "r²SCAN single point with band energies (10 atoms, 256 k-points, bands at 121 k-points): 15 s on 16 vCPUs (AMD EPYC).", "Together these used 20 vCPU-minutes."]}}